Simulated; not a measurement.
{"material": "Al₃Sc(111) on VB(111) (CrB structure)", "family": "metal films on borides", "design": {"metal": "Al3Sc(111)", "substrate": "VB(111)"}, "interface": "Al₃Sc(111) on VB(111) (CrB structure)", "metal_structure": "L1₂", "model": "A clean film on a clean face, at 0 K. It is strained to a common cell with at least six of its atoms to a layer, and never to a smaller one or a multiple of that, even where the two lattices match, so it usually meets the face at many different sites. The work of adhesion is the work to part them, or twice the metal's surface energy if that is less. The contact angle follows from it by the Young–Dupré equation.", "method": "r²SCAN+rVV10 with PAW at 450 eV, in the DFT code. The learned potential PET-MAD searched for the face's reconstruction and the film's placing, and DFT relaxed the lowest that it found, with the ceramic's lower half held and the film's outer layers rigid. There is no dipole correction. Each material's crystal and surface energy, and an insulator's band edges, were calculated once beforehand, and aren't among this design's timed runs.", "check_against_measurements": {"summary": "The work of adhesion was compared with published wetting, mostly read at second hand (Samsonov 1973, Passerone 2006 and 2007, and others). Nearly all is of liquid drops, whose works were divided by 0.78, the median ratio of the liquids' measured tensions to the calculated surface energies. On 18 pairs, changes were 1.21 J/m² off, against 1.36 for predicting none. All 18 were calculated to wet fully, though 13 were measured at over 90°, perhaps on oxidised faces. Each value is then twice the metal's surface energy, whatever the substrate. With one disputed pair, Cu on TiB₂, the method is no better than predicting no change. The height is unchecked. Those pairs are all on TiB₂, ZrB₂ and HfB₂, so the other borides are unchecked, as are films of Sb, Bi and compounds.", "properties": {"work of adhesion": {"bar": "missed, with an error in a change of 1.21 J/m² where at most 0.45 was allowed, and 55% of signs right where 80% were needed", "least_change_taken_as_resolved": "1.3 J/m²"}}}, "warnings": ["The film is perfectly ordered, and none of its elements is let gather at a face. Its contact angle is only formal."], "work_of_adhesion_J_per_m2": 3.0, "work_to_part_J_per_m2": 3.63, "work_to_part_before_sides_relax_J_per_m2": 4.02, "work_to_part_by_PET_MAD_J_per_m2": 3.27, "given_back_as_sides_relax_J_per_m2": {"film": 0.22, "ceramic": 0.17}, "contact_angle_degrees": 0, "metal_surface_energy_J_per_m2": 1.5, "ceramic_surface_energy_mean_of_both_faces_J_per_m2": 3.82, "first_layer_above_highest_ceramic_atom_angstrom": 1.73, "first_layer_to_nearest_ceramic_atom": {"Al–B": {"least_angstrom": 2.12, "mean_angstrom": 2.32, "film_atoms": 15, "film_atoms_near_the_least": 13, "near_means_within_angstrom": 0.35}, "Al–V": {"least_angstrom": 2.52, "mean_angstrom": 2.63, "film_atoms": 15, "film_atoms_near_the_least": 15, "near_means_within_angstrom": 0.35}, "Sc–B": {"least_angstrom": 2.32, "mean_angstrom": 2.54, "film_atoms": 5, "film_atoms_near_the_least": 3, "near_means_within_angstrom": 0.35}, "Sc–V": {"least_angstrom": 2.62, "mean_angstrom": 2.78, "film_atoms": 5, "film_atoms_near_the_least": 5, "near_means_within_angstrom": 0.35}}, "in_the_top_angstrom_of_a_cell_of_the_bare_face": "2 B and 2 V", "area_angstrom2": 139.8, "film_principal_strains": [0.0401, -0.0671], "angle_as_laid_between_film_shortest_in_plane_bond_and_face_shortest_repeat_degrees": 25.2, "k_mesh": [3, 2, 1], "crystals": ["VB is indexed in Cmcm, with a = 3.025 Å, b = 7.993 Å, c = 2.954 Å, as DFT relaxed it. It started from the Crystallography Open Database's entry 2107291, which PET-MAD relaxed first.", "Al₃Sc is indexed in Pm-3m, with a = 4.079 Å, as DFT relaxed it. It started from the Materials Project's entry mp-2121, which PET-MAD relaxed first."], "structure_relaxed_by_PET_MAD": {"cell_angstrom": [[6.405, -8.181, 0.0], [7.485, 12.272, 0.0], [0.0, 0.0, 28.904]], "elements": ["B", "B", "B", "B", "B", "B", "B", "B", "V", "V", "V", "V", "V", "V", "V", "V", "V", "V", "V", "V", "V", "V", "V", "V", "B", "B", "B", "B", "B", "B", "B", "B", "B", "B", "B", "B", "B", "B", "B", "B", "V", "V", "V", "V", "V", "V", "V", "V", "V", "V", "V", "V", "V", "V", "V", "V", "B", "B", "B", "B", "B", "B", "B", "B", "B", "B", "B", "B", "B", "B", "B", "B", "V", "V", "V", "V", "V", "V", "V", "V", "V", "V", "V", "V", "V", "V", "V", "V", "B", "B", "B", "B", "B", "B", "B", "B", "B", "B", "B", "B", "B", "B", "B", "B", "V", "V", "V", "V", "V", "V", "V", "V", "V", "V", "V", "V", "V", "V", "V", "V", "B", "B", "B", "B", "B", "B", "B", "B", "B", "B", "B", "B", "B", "B", "B", "B", "V", "V", "V", "V", "V", "V", "V", "V", "V", "V", "V", "V", "V", "V", "V", "V", "B", "B", "B", "B", "B", "B", "B", "B", "Al", "Al", "Al", "Al", "Al", "Al", "Al", "Al", "Al", "Al", "Al", "Al", "Al", "Al", "Al", "Sc", "Sc", "Sc", "Sc", "Sc", "Al", "Al", "Al", "Al", "Al", "Al", "Al", "Al", "Al", "Al", "Al", "Al", "Al", "Al", "Al", "Sc", "Sc", "Sc", "Sc", "Sc", "Al", "Al", "Al", "Al", "Al", "Al", "Al", "Al", "Al", "Al", "Al", "Al", "Al", "Al", "Al", "Sc", "Sc", "Sc", "Sc", "Sc", "Al", "Al", "Al", "Al", "Al", "Al", "Al", "Al", "Al", "Al", "Al", "Al", "Al", "Al", "Al", "Sc", "Sc", "Sc", "Sc", "Sc"], "positions_angstrom": [[4.304, -0.472, 5.5], [7.516, 11.8, 5.5], [5.374, 3.619, 5.5], [7.506, -4.562, 5.5], [10.718, 7.709, 5.5], [6.445, 7.709, 5.5], [8.577, -0.472, 5.5], [9.648, 3.619, 5.5], [7.452, -2.404, 5.672], [3.179, -2.404, 5.672], [8.523, 1.686, 5.672], [4.25, 1.686, 5.672], [6.382, -6.495, 5.672], [9.594, 5.777, 5.672], [5.32, 5.777, 5.672], [6.391, 9.867, 5.672], [5.384, -4.029, 6.098], [8.596, 8.243, 6.098], [6.454, 0.062, 6.098], [2.181, 0.062, 6.098], [11.798, 4.152, 6.098], [7.525, 4.152, 6.098], [3.252, 4.152, 6.098], [10.728, 0.062, 6.098], [5.272, -1.814, 6.079], [8.484, 10.457, 6.079], [6.343, 2.276, 6.079], [2.069, 2.276, 6.079], [11.687, 6.367, 6.079], [7.413, 6.367, 6.079], [9.545, -1.814, 6.079], [10.616, 2.276, 6.079], [4.352, -2.63, 7.49], [7.564, 9.641, 7.49], [5.422, 1.46, 7.49], [1.149, 1.46, 7.49], [10.766, 5.551, 7.49], [6.493, 5.551, 7.49], [8.625, -2.63, 7.49], [9.696, 1.46, 7.49], [4.241, -0.424, 7.68], [7.453, 11.848, 7.68], [5.312, 3.667, 7.68], [7.444, -4.514, 7.68], [10.656, 7.758, 7.68], [6.382, 7.758, 7.68], [8.514, -0.424, 7.68], [9.585, 3.667, 7.68], [6.446, -2.068, 8.067], [2.173, -2.068, 8.067], [7.517, 2.022, 8.067], [3.244, 2.022, 8.067], [5.376, -6.159, 8.067], [8.588, 6.113, 8.067], [4.314, 6.113, 8.067], [11.79, 2.022, 8.067], [5.277, -3.944, 8.267], [8.489, 8.328, 8.267], [6.348, 0.146, 8.267], [2.074, 0.146, 8.267], [11.692, 4.237, 8.267], [7.418, 4.237, 8.267], [3.145, 4.237, 8.267], [10.621, 0.146, 8.267], [5.41, -0.676, 9.541], [1.136, -0.676, 9.541], [6.48, 3.414, 9.541], [2.207, 3.414, 9.541], [4.339, -4.767, 9.541], [7.551, 7.505, 9.541], [9.683, -0.676, 9.541], [10.754, 3.414, 9.541], [4.24, -2.555, 9.714], [7.452, 9.716, 9.714], [5.31, 1.535, 9.714], [1.037, 1.535, 9.714], [10.654, 5.626, 9.714], [6.381, 5.626, 9.714], [8.513, -2.555, 9.714], [9.584, 1.535, 9.714], [7.517, -0.105, 10.122], [3.244, -0.112, 10.129], [8.586, 3.988, 10.128], [4.316, 3.984, 10.125], [6.449, -4.205, 10.14], [9.66, 8.073, 10.141], [5.386, 8.077, 10.134], [12.866, 3.983, 10.142], [6.348, -1.996, 10.294], [2.076, -1.996, 10.308], [7.414, 2.105, 10.289], [3.143, 2.097, 10.292], [5.282, -6.086, 10.317], [8.49, 6.194, 10.3], [4.218, 6.192, 10.289], [11.696, 2.1, 10.308], [5.415, -2.818, 11.6], [8.628, 9.458, 11.619], [6.474, 1.292, 11.584], [2.208, 1.278, 11.598], [11.832, 5.369, 11.626], [7.546, 5.382, 11.588], [3.276, 5.372, 11.571], [10.75, 1.285, 11.604], [5.32, -0.606, 11.762], [1.05, -0.613, 11.786], [6.387, 3.498, 11.774], [8.529, -4.697, 11.766], [4.26, -4.707, 11.806], [7.457, 7.582, 11.782], [9.586, -0.594, 11.749], [10.663, 3.49, 11.786], [7.519, -2.236, 12.165], [3.26, -2.257, 12.195], [8.572, 1.868, 12.154], [4.318, 1.856, 12.154], [6.46, -6.342, 12.232], [9.658, 5.932, 12.184], [5.373, 5.941, 12.168], [6.461, 10.01, 12.204], [7.403, -0.02, 12.319], [3.15, -0.047, 12.332], [8.465, 4.074, 12.336], [4.223, 4.061, 12.342], [6.362, -4.137, 12.363], [9.568, 8.14, 12.366], [5.271, 8.146, 12.36], [12.772, 4.048, 12.363], [6.514, -0.842, 13.678], [2.258, -0.879, 13.65], [7.566, 3.28, 13.709], [3.32, 3.252, 13.668], [5.472, -4.948, 13.745], [8.647, 7.301, 13.65], [10.72, -0.866, 13.678], [11.86, 3.19, 13.648], [5.366, -2.751, 13.806], [8.578, 9.494, 13.908], [6.364, 1.36, 13.817], [2.179, 1.33, 13.821], [11.803, 5.411, 13.929], [7.422, 5.476, 13.823], [9.559, -2.747, 13.741], [10.634, 1.329, 13.85], [4.348, -0.282, 14.145], [7.542, 11.923, 14.184], [5.42, 3.823, 14.237], [7.567, -4.354, 14.182], [10.753, 7.83, 14.177], [6.414, 7.844, 14.21], [8.586, -0.207, 14.082], [9.704, 3.778, 14.077], [7.508, -2.112, 14.335], [3.266, -2.194, 14.42], [8.476, 1.973, 14.313], [4.273, 1.934, 14.267], [6.471, -6.25, 14.505], [9.556, 5.949, 14.399], [5.216, 6.0, 14.313], [6.392, 10.045, 14.423], [9.234, 1.5, 16.243], [9.965, -4.229, 15.982], [13.29, 4.888, 16.392], [14.722, -0.896, 15.871], [18.628, 2.384, 16.292], [13.278, -8.414, 15.988], [15.432, 6.391, 16.286], [11.451, 3.161, 15.886], [12.502, -2.386, 16.228], [16.528, 0.862, 16.375], [13.045, -5.683, 16.256], [7.565, -2.974, 16.359], [17.125, -2.208, 16.285], [11.841, 0.48, 16.377], [16.083, 3.584, 15.858], [9.839, -1.284, 16.216], [10.694, -6.972, 16.486], [13.955, 2.005, 16.554], [14.934, -3.787, 16.357], [12.827, 7.684, 16.262], [11.298, -1.207, 18.646], [12.377, -6.94, 18.685], [15.59, 2.071, 18.729], [10.208, 4.525, 18.662], [14.458, 7.81, 18.692], [9.148, -2.829, 18.612], [17.691, 3.711, 18.714], [13.411, 0.433, 18.738], [14.503, -5.336, 18.646], [12.323, 6.186, 18.681], [8.63, 0.012, 18.636], [9.605, -5.63, 18.665], [12.854, 3.362, 18.717], [13.936, -2.436, 18.668], [18.193, 0.864, 18.653], [11.802, -4.084, 18.538], [6.463, -1.6, 18.651], [16.055, -0.798, 18.649], [10.768, 1.686, 18.678], [15.031, 4.922, 18.679], [8.087, -1.493, 21.048], [16.637, 5.052, 21.048], [12.362, 1.78, 21.048], [13.427, -3.947, 21.048], [17.702, -0.675, 21.048], [10.224, 0.143, 21.048], [11.289, -5.584, 21.048], [14.499, 3.416, 21.048], [15.564, -2.311, 21.048], [13.434, 9.142, 21.048], [10.757, -2.72, 21.048], [11.822, -8.447, 21.048], [15.032, 0.552, 21.048], [9.692, 3.007, 21.048], [13.967, 6.279, 21.048], [13.959, -6.811, 21.048], [8.619, -4.356, 21.048], [11.829, 4.643, 21.048], [12.894, -1.084, 21.048], [17.17, 2.188, 21.048], [9.157, 1.507, 23.404], [10.222, -4.22, 23.404], [13.432, 4.779, 23.404], [14.497, -0.948, 23.404], [18.772, 2.325, 23.404], [13.424, -8.31, 23.404], [15.569, 6.415, 23.404], [11.294, 3.143, 23.404], [12.359, -2.584, 23.404], [16.634, 0.689, 23.404], [12.892, -5.447, 23.404], [7.552, -2.993, 23.404], [17.167, -2.175, 23.404], [11.827, 0.28, 23.404], [16.102, 3.552, 23.404], [9.689, -1.357, 23.404], [10.754, -7.083, 23.404], [13.964, 1.916, 23.404], [15.029, -3.811, 23.404], [12.899, 7.643, 23.404]]}, "structure_relaxed_by_DFT": {"cell_angstrom": [[6.405, -8.181, 0.0], [7.485, 12.272, 0.0], [0.0, 0.0, 28.904]], "elements": ["B", "B", "B", "B", "B", "B", "B", "B", "V", "V", "V", "V", "V", "V", "V", "V", "V", "V", "V", "V", "V", "V", "V", "V", "B", "B", "B", "B", "B", "B", "B", "B", "B", "B", "B", "B", "B", "B", "B", "B", "V", "V", "V", "V", "V", "V", "V", "V", "V", "V", "V", "V", "V", "V", "V", "V", "B", "B", "B", "B", "B", "B", "B", "B", "B", "B", "B", "B", "B", "B", "B", "B", "V", "V", "V", "V", "V", "V", "V", "V", "V", "V", "V", "V", "V", "V", "V", "V", "B", "B", "B", "B", "B", "B", "B", "B", "B", "B", "B", "B", "B", "B", "B", "B", "V", "V", "V", "V", "V", "V", "V", "V", "V", "V", "V", "V", "V", "V", "V", "V", "B", "B", "B", "B", "B", "B", "B", "B", "B", "B", "B", "B", "B", "B", "B", "B", "V", "V", "V", "V", "V", "V", "V", "V", "V", "V", "V", "V", "V", "V", "V", "V", "B", "B", "B", "B", "B", "B", "B", "B", "Al", "Al", "Al", "Al", "Al", "Al", "Al", "Al", "Al", "Al", "Al", "Al", "Al", "Al", "Al", "Sc", "Sc", "Sc", "Sc", "Sc", "Al", "Al", "Al", "Al", "Al", "Al", "Al", "Al", "Al", "Al", "Al", "Al", "Al", "Al", "Al", "Sc", "Sc", "Sc", "Sc", "Sc", "Al", "Al", "Al", "Al", "Al", "Al", "Al", "Al", "Al", "Al", "Al", "Al", "Al", "Al", "Al", "Sc", "Sc", "Sc", "Sc", "Sc", "Al", "Al", "Al", "Al", "Al", "Al", "Al", "Al", "Al", "Al", "Al", "Al", "Al", "Al", "Al", "Sc", "Sc", "Sc", "Sc", "Sc"], "positions_angstrom": [[4.304, -0.472, 5.5], [7.516, 11.8, 5.5], [5.374, 3.619, 5.5], [7.506, -4.562, 5.5], [10.718, 7.709, 5.5], [6.445, 7.709, 5.5], [8.577, -0.472, 5.5], [9.648, 3.619, 5.5], [7.452, -2.404, 5.672], [3.179, -2.404, 5.672], [8.523, 1.686, 5.672], [4.25, 1.686, 5.672], [6.382, -6.495, 5.672], [9.594, 5.777, 5.672], [5.32, 5.777, 5.672], [6.391, 9.867, 5.672], [5.384, -4.029, 6.098], [8.596, 8.243, 6.098], [6.454, 0.062, 6.098], [2.181, 0.062, 6.098], [11.798, 4.152, 6.098], [7.525, 4.152, 6.098], [3.252, 4.152, 6.098], [10.728, 0.062, 6.098], [5.272, -1.814, 6.079], [8.484, 10.457, 6.079], [6.343, 2.276, 6.079], [2.069, 2.276, 6.079], [11.687, 6.367, 6.079], [7.413, 6.367, 6.079], [9.545, -1.814, 6.079], [10.616, 2.276, 6.079], [4.352, -2.63, 7.49], [7.564, 9.641, 7.49], [5.422, 1.46, 7.49], [1.149, 1.46, 7.49], [10.766, 5.551, 7.49], [6.493, 5.551, 7.49], [8.625, -2.63, 7.49], [9.696, 1.46, 7.49], [4.241, -0.424, 7.68], [7.453, 11.848, 7.68], [5.312, 3.667, 7.68], [7.444, -4.514, 7.68], [10.656, 7.758, 7.68], [6.382, 7.758, 7.68], [8.514, -0.424, 7.68], [9.585, 3.667, 7.68], [6.446, -2.068, 8.067], [2.173, -2.068, 8.067], [7.517, 2.022, 8.067], [3.244, 2.022, 8.067], [5.376, -6.159, 8.067], [8.588, 6.113, 8.067], [4.314, 6.113, 8.067], [11.79, 2.022, 8.067], [5.277, -3.944, 8.267], [8.489, 8.328, 8.267], [6.348, 0.146, 8.267], [2.074, 0.146, 8.267], [11.692, 4.237, 8.267], [7.418, 4.237, 8.267], [3.145, 4.237, 8.267], [10.621, 0.146, 8.267], [5.41, -0.676, 9.541], [1.136, -0.676, 9.541], [6.48, 3.414, 9.541], [2.207, 3.414, 9.541], [4.339, -4.767, 9.541], [7.551, 7.505, 9.541], [9.683, -0.676, 9.541], [10.754, 3.414, 9.541], [4.24, -2.555, 9.714], [7.452, 9.716, 9.714], [5.31, 1.535, 9.714], [1.037, 1.535, 9.714], [10.654, 5.626, 9.714], [6.381, 5.626, 9.714], [8.513, -2.555, 9.714], [9.584, 1.535, 9.714], [7.52, -0.097, 10.109], [3.248, -0.109, 10.12], [8.586, 3.994, 10.118], [4.32, 3.986, 10.112], [6.454, -4.2, 10.125], [9.66, 8.078, 10.129], [5.387, 8.085, 10.123], [12.867, 3.987, 10.133], [6.349, -1.99, 10.291], [2.076, -1.991, 10.305], [7.417, 2.111, 10.289], [3.143, 2.1, 10.291], [5.283, -6.081, 10.312], [8.49, 6.199, 10.299], [4.22, 6.195, 10.285], [11.695, 2.105, 10.305], [5.427, -2.816, 11.592], [8.633, 9.462, 11.616], [6.48, 1.297, 11.577], [2.216, 1.277, 11.588], [11.834, 5.37, 11.611], [7.546, 5.389, 11.584], [3.285, 5.369, 11.555], [10.748, 1.286, 11.593], [5.324, -0.605, 11.753], [1.055, -0.612, 11.78], [6.392, 3.502, 11.774], [8.533, -4.699, 11.759], [4.268, -4.705, 11.795], [7.455, 7.593, 11.769], [9.586, -0.591, 11.741], [10.659, 3.492, 11.777], [7.531, -2.224, 12.141], [3.27, -2.251, 12.166], [8.57, 1.884, 12.147], [4.33, 1.866, 12.139], [6.465, -6.337, 12.199], [9.66, 5.946, 12.155], [5.378, 5.948, 12.142], [6.457, 10.022, 12.178], [7.408, -0.012, 12.296], [3.16, -0.042, 12.316], [8.464, 4.088, 12.33], [4.236, 4.065, 12.322], [6.374, -4.132, 12.342], [9.575, 8.149, 12.347], [5.271, 8.153, 12.336], [12.775, 4.053, 12.342], [6.525, -0.835, 13.678], [2.277, -0.875, 13.65], [7.567, 3.308, 13.752], [3.325, 3.257, 13.666], [5.485, -4.947, 13.731], [8.651, 7.314, 13.642], [10.724, -0.858, 13.679], [11.861, 3.199, 13.651], [5.402, -2.744, 13.787], [8.601, 9.507, 13.903], [6.378, 1.358, 13.786], [2.193, 1.337, 13.797], [11.806, 5.418, 13.867], [7.427, 5.491, 13.796], [9.579, -2.749, 13.7], [10.638, 1.322, 13.814], [4.367, -0.277, 14.119], [7.566, 11.923, 14.142], [5.413, 3.835, 14.24], [7.583, -4.353, 14.141], [10.785, 7.83, 14.121], [6.438, 7.867, 14.145], [8.6, -0.201, 14.049], [9.733, 3.796, 14.042], [7.558, -2.104, 14.314], [3.303, -2.208, 14.38], [8.509, 1.996, 14.317], [4.293, 1.936, 14.259], [6.48, -6.255, 14.462], [9.566, 5.961, 14.359], [5.238, 6.015, 14.283], [6.404, 10.048, 14.397], [9.229, 1.444, 16.234], [9.889, -4.267, 15.941], [13.306, 4.854, 16.348], [14.709, -0.886, 15.854], [18.622, 2.391, 16.265], [13.264, -8.414, 15.955], [15.399, 6.373, 16.249], [11.43, 3.148, 15.878], [12.536, -2.361, 16.192], [16.53, 0.857, 16.33], [13.039, -5.717, 16.203], [7.491, -2.968, 16.336], [17.122, -2.246, 16.234], [11.834, 0.447, 16.328], [16.067, 3.58, 15.861], [9.803, -1.329, 16.176], [10.687, -6.981, 16.463], [13.948, 1.989, 16.523], [14.917, -3.828, 16.29], [12.8, 7.657, 16.228], [11.281, -1.217, 18.636], [12.379, -6.955, 18.665], [15.575, 2.068, 18.715], [10.176, 4.527, 18.657], [14.452, 7.805, 18.663], [9.13, -2.828, 18.596], [17.679, 3.712, 18.711], [13.402, 0.415, 18.713], [14.495, -5.34, 18.621], [12.306, 6.174, 18.659], [8.616, 0.006, 18.62], [9.592, -5.639, 18.654], [12.846, 3.35, 18.708], [13.924, -2.447, 18.652], [18.183, 0.852, 18.644], [11.8, -4.105, 18.419], [6.444, -1.605, 18.614], [16.043, -0.807, 18.593], [10.772, 1.666, 18.613], [15.01, 4.919, 18.639], [8.069, -1.488, 21.02], [16.619, 5.057, 21.02], [12.344, 1.785, 21.02], [13.409, -3.942, 21.02], [17.684, -0.67, 21.02], [10.206, 0.148, 21.02], [11.271, -5.578, 21.02], [14.482, 3.421, 21.02], [15.546, -2.306, 21.02], [13.416, 9.148, 21.02], [10.739, -2.715, 21.02], [11.804, -8.442, 21.02], [15.014, 0.557, 21.02], [9.674, 3.012, 21.02], [13.949, 6.284, 21.02], [13.942, -6.806, 21.02], [8.601, -4.351, 21.02], [11.811, 4.648, 21.02], [12.876, -1.079, 21.02], [17.152, 2.194, 21.02], [9.139, 1.512, 23.375], [10.204, -4.215, 23.375], [13.414, 4.784, 23.375], [14.479, -0.942, 23.375], [18.754, 2.33, 23.375], [13.406, -8.305, 23.375], [15.552, 6.42, 23.375], [11.276, 3.148, 23.375], [12.341, -2.579, 23.375], [16.617, 0.694, 23.375], [12.874, -5.442, 23.375], [7.534, -2.988, 23.375], [17.149, -2.17, 23.375], [11.809, 0.285, 23.375], [16.084, 3.557, 23.375], [9.671, -1.352, 23.375], [10.736, -7.078, 23.375], [13.946, 1.921, 23.375], [15.012, -3.806, 23.375], [12.881, 7.648, 23.375]]}, "work_of_adhesion_is_capped": "The calculated work to part is larger than the metal's own work of cohesion, so the work of adhesion is the latter. The work to part is the interface's, and a margin of under about 0.1 J/m² doesn't settle which would break first.", "run_times": ["search of a film's placings with PET-MAD (240 atoms): 134 s on 16 vCPUs (Intel Xeon).", "r²SCAN+rVV10 relaxation of a slab, 5 runs (80 to 240 atoms): 47 to 701 s each on 16 vCPUs (AMD EPYC, Intel Xeon)."]}